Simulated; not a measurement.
{"formula": "BiInSe2", "space_group": "R3m", "property": "refractive index and optical absorption", "method": {"name": "r²SCAN with spin–orbit coupling, by independent particles, with the shift that would give HSE06's gap without the coupling, and without excitons, local fields or phonons", "program": "dft", "known_error": "In our tests it missed 15 measured gaps of compounds of Tl, Pb or Bi by 0.4 eV on average, mostly too low, and eight refractive indices were 4% too high."}, "notes": ["Each transition is smeared by 0.1 eV, which limits how well an onset is placed.", "The remaining notes are on the crystal's structure and ground state.", "The ground state's two gaps alone don't show whether spin–orbit coupling has inverted the bands.", "Without spin–orbit coupling, the gap in r²SCAN+rVV10 of a compound of Pb, Bi or Po can be far wider than the real one, as it is in PbTe and Bi₂Te₃.", "With spin–orbit coupling a gap in r²SCAN+rVV10 is usually too narrow, unless the bands are inverted, so it needn't be nearer the real one than the gap without."], "caution": "Some of these results are doubtful; see the notes after them.", "values": {"refractive_index_at_long_wavelengths": 5.23, "electronic_permittivity": 27.3, "refractive_index_at_589_nm": 3.91, "refractive_index_at_589_nm_by_polarisation": {"across c": 4.0, "along c": 3.77}, "birefringence_at_long_wavelengths": 0.371, "birefringence_at_589_nm": 0.227, "abbe_number": null, "onset_of_direct_absorption_at_1_per_μm_eV": 0.29, "onset_above_band_gap_eV": 0.01, "onset_of_direct_absorption_at_10_per_μm_eV": 0.96, "direct_absorption_at_589_nm_per_μm": 52, "efficiency_of_an_ideal_solar_cell_0.5_μm_thick_by_direct_absorption_percent": 4.2}, "structure": {"cell": {"a": 4.157, "c": 23.44}, "sites": [["Bi", "3a", 0, 0, 0], ["In", "3a", 0, 0, 0.1759], ["Se", "3a", 0, 0, 0.4023], ["Se", "3a", 0, 0, 0.5879]], "relaxed_in": "r²SCAN+rVV10", "starting_structure": "a calculated one from the Alexandria database"}, "ground_state": {"method": "r²SCAN+rVV10", "program": "dft", "energy_above_hull_meV_per_atom": 115, "magnetic_order": "none"}, "notes_on_the_results": {"notes": ["Every transition is moved up by 0.07 eV, which without the coupling would make the least direct gap 0.61 eV, as in HSE06. The coupling narrows r²SCAN's least direct gap by 0.33 eV, to 0.21 eV, which the shift makes 0.28 eV. It narrows r²SCAN's band gap by 0.33 eV, and the same change turns the 0.61 eV in HSE06 into 0.28 eV.", "The polarisations' onsets lie close together: their spread, from where one reaches 1 per μm to where all do, is 0.06 eV.", "Up to 7 eV, the mean ε₂, smoothed, has peaks of 22 at 1.5 eV and 23 at 3.1 eV.", "Light of 589 nm lies above the direct gap, so the index there is the real part of a complex one, which we haven't tested and which can change fast with the wavelength. The mean index doesn't rise from 656 nm to 486, where it is 4.25 and 4.10, so it has no Abbe number.", "Sunlight (AM1.5G) offers 69.0 mA/cm² above the band gap of 0.28 eV, of which a film 500 nm thick on a mirror, with no reflection at its front, absorbs 68.3. With only the radiative loss of a perfect absorber with that gap, a film's efficiency would be 4.2%.", "Without the coupling, by the same functional and shift, absorption would reach 1 per μm at 0.63 eV, which is 0.02 eV above its band gap of 0.61 eV; at 589 nm the absorption would be 57 per μm and the index 4.98; a film's efficiency would be 18.3%.", "The coupling could be strong enough here to have inverted the bands, which this crystal's symmetry wouldn't show. If it has, this isn't an ordinary insulator's spectrum.", "The remaining notes are on the crystal's structure and ground state.", "Another structure of this formula, one built by analogy with a form of TlBiSe₂, in space group R-3m, lies 26 meV per atom below the crystal."]}, "run_times": {"this_property": ["r²SCAN single point, 2 runs (4 atoms): 6 s (100 k-points) and 9 s (392 k-points) on 4 vCPUs (AMD EPYC).", "r²SCAN single point with band energies, 4 runs (4 atoms, 242 k-points): from 8 s (bands at 15 k-points) to 17 s (bands at 150 k-points) on 4 vCPUs (AMD EPYC), summing to 44 s.", "HSE06 single point with band energies (4 atoms, 196 k-points, bands at 8 k-points): 30 s on 16 vCPUs (AMD EPYC).", "r²SCAN+SOC single point with band energies (4 atoms, 196 k-points, with a search for the band edges over many further k-points): 13 s on 16 vCPUs (AMD EPYC).", "r²SCAN+SOC ground state and band symmetries (4 atoms, 6×6×6 k-mesh): 14 s on 16 vCPUs (AMD EPYC).", "r²SCAN+SOC single point with independent-particle optics (4 atoms, 392 k-points, 25,088-point k-mesh for the optics, 44 empty bands): 7.0 min on 32 vCPUs (AMD EPYC).", "r²SCAN single point with independent-particle optics (4 atoms, 392 k-points, 25,088-point k-mesh for the optics, 22 empty bands): 2.8 min on 16 vCPUs (AMD EPYC).", "r²SCAN single point with independent-particle optics (4 atoms, 338 k-points, 22 empty bands): 14 min on 4 vCPUs (Intel Xeon).", "Together these used 5.8 vCPU-hours."]}}